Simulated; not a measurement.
{"formula": "K4GeSe4", "space_group": "P-43n", "property": "point defect", "of": {"defect": "interstitial K"}, "method": {"name": "HSE06 supercell at one k-point, with the atoms held where r²SCAN+rVV10 left them after a search in PBEsol, and corrected for its size", "program": "VASP 6.6.1, with our DFT code for the band gap and the permittivities, and pydefect 0.10.1 for the correction"}, "notes": ["Charges from +1 to −3 were calculated, in a supercell of 72 atoms whose images lie 13.2 Å apart. There, at one mean-value k-point, away from Γ, VASP relaxed 13 defect structures with PBEsol, and then, with r²SCAN+rVV10, the best at each charge that the defect held. A relaxation stops, often at its first step in the second functional, once it is predicted to gain under 4 meV more in the first or 8 meV in the second, and that gain is counted. One that runs out of steps may have up to 50 meV left. The size correction (after Kumagai and Oba) uses a static permittivity of 6.6.", "Only its likeliest places were calculated, so a lower one may have been missed. Only the nearest neighbours are listed, so longer bonds may be left out.", "The remaining notes are on the crystal's structure and ground state.", "The gap in r²SCAN+rVV10 is typically 20 to 30% too narrow, by our tests."], "caution": "Some of these results are doubtful; see the notes after them.", "values": {"host_band_gap_eV": 3.23, "stable_charges": [1, 0], "further_charges_may_be_stable": true, "transition_levels": [{"charges": "+1/0", "above_valence_band_eV": null, "below_conduction_band_eV": null}]}, "structure": {"cell": {"a": 13.19}, "sites": [["K", "8e", 0.1498, 0.1498, 0.1498], ["K", "24i", 0.089, 0.3507, 0.8677], ["Ge", "2a", 0, 0, 0], ["Ge", "6c", 0.25, 0.5, 0], ["Se", "8e", 0.3969, 0.3969, 0.3969], ["Se", "24i", 0.0984, 0.3472, 0.614]], "relaxed_in": "r²SCAN+rVV10", "starting_structure": "a calculated one from the Materials Project"}, "ground_state": {"method": "r²SCAN+rVV10", "program": "our DFT code", "energy_above_hull_meV_per_atom": 0, "magnetic_order": "none"}, "notes_on_the_results": {"notes": ["VASP then ran HSE06 on five of the defect's structures and on the perfect cell, with the atoms held. Those are the states that were stable in r²SCAN or might become so, and the hybrid hasn't tested any other charge. The valence-band top is the perfect cell's highest level, moved by r²SCAN's step from its k-point to the true top, and the gap of 3.2 eV is HSE06's by our DFT code.", "The study in r²SCAN has these doubts. At a charge of 0 the electron is loosely trapped. In our tests such ones came out up to 1.1 eV deeper than in HSE06, so that charge's energy and levels aren't settled. A charge more negative than 0 would be unusual for this defect, and isn't counted. That charge may be the lowest in mid-gap, so the energy there isn't settled. Whether a charge more negative than 0 is stable isn't known, since that turns on an energy that this method can't give. The hybrid ran only on its structures, so a level beside a charge of −1 isn't settled here either.", "As the Fermi level rises through the gap, the defect's charge seems to go from +1 to 0, then −1. (+1/0) isn't settled: at a charge of 0, the study in r²SCAN, with self-interaction taken out, traps its electron, and the hybrid binds it less than that study does, and by under 0.6 eV if at all, on a structure from that study. Whatever that state's energy, the charges +1 and −1 cross 2.86 eV above the valence-band top and 0.38 eV below the conduction-band bottom, so the donor level is at least that deep. (0/−1) isn't settled: at a charge of 0, the study in r²SCAN, with self-interaction taken out, traps its electron, and the hybrid binds it less than that study does, and by under 0.6 eV if at all, on a structure from that study. The charge of −1 may not be stable at all, since the state at a charge of 0 may lie lower.", "Counting from the valence-band top, the study from r²SCAN+rVV10's energies, in the same gap, has (+1/0) at 2.18 eV; (0/−1) unsettled at 3.19 eV. That study's energy at a charge of 0 isn't plain r²SCAN's, whose self-interaction tends to spread a carrier. The trapped electron's energy is taken from its orbital, as calculated in the same structure without that carrier. Not all of that study's levels are settled.", "At a charge of +1, it has 4 Se at 3.06 Å and 4 K at 3.18 Å. At a charge of −1, it has 4 Se at 3.03 to 3.07 Å, 2 Ge at 3.08 to 3.52 Å and 4 K at 3.13 to 3.29 Å.", "With self-interaction taken out, the study in r²SCAN traps an electron 1.06 eV from the conduction-band bottom, at a charge of 0. Methods can differ by half an eV or more on such a carrier, even on one structure.", "At a charge of −1 the defect has more electrons than its kind usually holds. The extra electrons may be trapped on the host's atoms beside it, and no run shows whether they would be lower if trapped far away.", "These further numbers aren't settled. A state at a charge of 0 isn't counted, since a carrier is bound less than in r²SCAN with its self-interaction taken out. If it is counted, then by HSE06's own states, at +1, 0, −1 and −2, (+1/0) lies 0.43 eV below the conduction-band bottom, and (0/−1) lies 0.33 eV below the conduction-band bottom.", "In r²SCAN another spin lay about as low at a charge of −1. The hybrid wasn't run with that spin, so such a charge may be more stable than it seems here.", "HSE06 often makes so wide a gap too narrow, by a few tenths of an eV or, in the widest, by over 2 eV, so levels may lie further from one edge or both than is given, and one just inside the true gap may be missed."], "on_the_method": {"known_error": "This sort of defect wasn't checked systematically, but donors' levels deeper than 0.1 eV were 0.3 eV from measured ones on average, and anion vacancies' 0.5 eV."}}, "run_times": {"this_property": ["Our DFT code, r²SCAN single point (72 atoms, 4 k-points): 59 s on 4 vCPUs (Intel Xeon).", "Our DFT code, r²SCAN single point (72 atoms, 3×3×3 k-mesh): 55 s on 16 vCPUs (Intel Xeon).", "Our DFT code, r²SCAN single point with band energies, 4 runs (72 atoms): from 40 s (4 k-points, bands at 7 k-points) to 63 s (4 k-points, bands at 6 k-points) on 16 vCPUs (Intel Xeon), summing to 3.5 min.", "Our DFT code, HSE06 single point with band energies (72 atoms, 4 k-points, bands at 1 k-point): 46 min on 32 vCPUs (Intel Xeon).", "Our DFT code, r²SCAN DFPT Γ-point phonons, permittivity and Born charges with their ground state (72 atoms, 2×2×2 k-mesh, 4×4×4 k-mesh for the field's response in a reduced basis): 2.3 h on 32 vCPUs (Intel Xeon).", "pydefect, finite-size charge corrections, 23 runs: 2 to 4 s each on 4 vCPUs, summing to 67 s.", "Its runs, timed or not, include those on the perfect crystal, and the semilocal search for the defect's structures."]}}